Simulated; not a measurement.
{"formula": "In2Mo15Se19", "space_group": "R-3c", "property": "plasma frequency and Fermi velocity", "method": {"name": "r²SCAN", "program": "The DFT code and BoltzTraP2 26.3.1", "known_error": "In our tests on 28 metals, its plasma frequencies missed the measured ones by 13% in the median and were mostly too high, most of all in the magnets Fe and FeSn, at 1.7 and 2.6 times the measured."}, "notes": ["BoltzTraP2 interpolated the bands from 132 irreducible k-points. The sums over the Fermi surface are at 300 K, without spin–orbit coupling. The plasma frequency is Drude's, unscreened. All electrons are taken to have one mean free path λ, which isn't calculated. Correlations that make electrons heavier are left out."], "values": {"plasma_frequency_eV": 0.89, "rms_fermi_velocity_1e5_m_per_s": 1.19, "resistivity_times_mean_free_path_1e-16_ohm_m2": 77.0, "lowest_plasma_frequency_eV": 0.35, "highest_plasma_frequency_eV": 1.07, "resistivity_times_mean_free_path_along_best_axis_1e-16_ohm_m2": 54.7, "resistivity_times_mean_free_path_along_worst_axis_1e-16_ohm_m2": 418}, "structure": {"cell": {"a": 9.794, "c": 58.582}, "sites": [["In", "12c", 0, 0, 0.111], ["Mo", "18e", 0.1573, 0, 0.25], ["Mo", "36f", 0.011, 0.1591, 0.7113], ["Mo", "36f", 0.0164, 0.1641, 0.9809], ["Se", "12c", 0, 0, 0.0538], ["Se", "12c", 0, 0, 0.1765], ["Se", "18e", 0.6935, 0, 0.25], ["Se", "36f", 0.0119, 0.3774, 0.6833], ["Se", "36f", 0.0115, 0.3725, 0.9522]], "relaxed_in": "r²SCAN", "starting_structure": "a measured one from the Crystallography Open Database"}, "ground_state": {"method": "r²SCAN", "program": "dft", "energy_above_hull_meV_per_atom": 23, "magnetic_order": "none"}, "notes_on_the_results": {"notes": ["The plasma frequency is 1.07 eV in the ab plane and 0.35 along c, with a root mean square of 0.89. On their own k-mesh, these sums have 0.49 states per eV and atom at the Fermi level.", "The resistivity times λ is 54.7 × 10⁻¹⁶ Ω m² in the ab plane and 418 along c, with a harmonic mean of 77.0."]}, "run_times": {"this_property": ["r²SCAN single point with band energies, 10 runs (72 atoms, 32 k-points): from 92 s (bands at 10 k-points) to 14 min (bands at 160 k-points) on 16 vCPUs (Intel Xeon), summing to 77 min.", "BoltzTraP2, band interpolation and Boltzmann transport, 4 runs (72 atoms, 19 bands): from 3 s (10 irreducible k-points) to 3 s (132 irreducible k-points) on 4 vCPUs (AMD EPYC), summing to 12 s.", "Together these used 21 vCPU-hours."]}}